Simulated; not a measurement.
{"formula": "Co5RhGa6", "space_group": "Cmmm", "property": "Bader charges", "method": {"name": "r²SCAN, with Bader's analysis of the density", "program": "our DFT code", "known_error": "In our tests on over 100 crystals, our DFT code's and VASP's mean charges of an element differed by 0.01 e in the median, and by about 0.3 e at most, in perchlorates, where our DFT code's match a calculation with all the electrons."}, "notes": ["Sites are numbered by element in the order of the structure's list, and are given only where an element's atoms differ by 0.05 e or more.", "A Bader charge is not an oxidation state: in a salt it's usually smaller, and in an alloy it also counts how the atoms share the space.", "Our own script averages the atoms' charges, and gives any maximum of the density on a bond between two like atoms of a non-metal or metalloid to those atoms.", "Electrons between the atoms, as in an electride, count as an atom's unless the density has a maximum there.", "The remaining notes are on the crystal's structure and ground state.", "r²SCAN puts the magnetic metals Cr, Fe and Co too low in energy beside many of their compounds, so one that has been made can seem unstable, most of all where that element is among its competing phases.", "r²SCAN can give a metal moments that are too large, or that the real one lacks, and can choose the wrong order."], "values": {"mean_charges_e": {"Co": -0.29, "Rh": -0.86, "Ga": 0.38}, "charges_of_unlike_sites_e": {"Co1": -0.23, "Co2": -0.37, "Co3": -0.23}, "mean_basin_volumes_Å3": {"Co": 12.0, "Rh": 16.1, "Ga": 11.4}}, "structure": {"cell": {"a": 4.11, "b": 12.326, "c": 5.699}, "sites": [["Co", "2a", 0, 0, 0], ["Co", "4i", 0, 0.3332, 0], ["Co", "4j", 0, 0.3337, 0.5], ["Rh", "2d", 0, 0, 0.5], ["Ga", "4l", 0, 0.5, 0.2403], ["Ga", "8n", 0, 0.1698, 0.2458]], "relaxed_in": "r²SCAN", "starting_structure": "a calculated one from the Alexandria database"}, "ground_state": {"method": "r²SCAN", "program": "our DFT code", "energy_above_hull_meV_per_atom": 10, "magnetic_order": "ferrimagnetic"}, "run_times": {"this_property": ["Our DFT code, r²SCAN single point with Bader charges (12 atoms, 576 k-points, spin-polarised): 73 s on 16 vCPUs (AMD EPYC)."]}}